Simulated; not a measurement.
{"formula": "WO3", "space_group": "P2_1/c", "property": "point defect", "of": {"defect": "interstitial Li"}, "method": {"name": "HSE06 supercell at one k-point, with the atoms relaxed from where r²SCAN left them after a search in PBEsol, and corrected for its size, with r²SCAN's changes of energy in a larger supercell of 128 atoms", "program": "VASP 6.6.1, with our DFT code for the band gap and the permittivities, and pydefect 0.10.1 for the correction", "known_error": "This sort of defect wasn't checked systematically, but donors' levels deeper than 0.1 eV were 0.3 eV from measured ones on average, and anion vacancies' 0.5 eV; those tests had no larger supercell and no relaxation in the hybrid."}, "notes": ["Charges from +1 to −1 were calculated, in a supercell of 64 atoms whose images lie 10.5 Å apart. There, at one mean-value k-point, away from Γ, VASP relaxed 21 defect structures with PBEsol, and then, with r²SCAN, the best at each charge that the defect held. A relaxation stops, often at its first step in the second functional, once it is predicted to gain under 4 meV more in the first or 8 meV in the second, and that gain is counted. One that runs out of steps may have up to 50 meV left. The size correction (after Kumagai and Oba) uses a static permittivity of 11 to over 200 by axis.", "Only its likeliest places were calculated, so a lower one may have been missed. Only the nearest neighbours are listed, so longer bonds may be left out.", "A shallow level's depth isn't the hybrid's own, since the model takes its mass and permittivity from the study in r²SCAN. In such a compound of W, HSE06's gap may be too wide as well as too narrow, and the levels' depths err with it.", "The remaining notes are on the crystal's structure and ground state.", "The gap in r²SCAN is typically 20 to 30% too narrow, by our tests."], "caution": "Some of these results are doubtful; see the notes after them.", "structure": {"cell": {"a": 7.341, "b": 7.554, "c": 10.603, "beta": 133.12}, "sites": [["W", "4e", 0.0331, 0.0301, 0.2807], ["W", "4e", 0.4688, 0.5255, 0.7168], ["O", "4e", 0.0229, 0.2406, 0.7353], ["O", "4e", 0.2134, 0.0106, 0.9951], ["O", "4e", 0.2238, 0.0355, 0.5055], ["O", "4e", 0.2787, 0.5339, 0.2787], ["O", "4e", 0.2801, 0.5336, 0.7807], ["O", "4e", 0.5026, 0.7405, 0.2206]], "relaxed_in": "r²SCAN", "starting_structure": "a measured one from the Crystallography Open Database"}, "values": {"host_band_gap_eV": 2.9, "stable_charges": [1, 0], "transition_levels": [{"charges": "+1/0", "above_valence_band_eV": 2.9, "below_conduction_band_eV": 0.0, "kind": "shallow donor"}]}, "ground_state": {"method": "r²SCAN", "program": "our DFT code", "energy_above_hull_meV_per_atom": 0, "magnetic_order": "none"}, "notes_on_the_results": {"notes": ["VASP then relaxed the perfect cell and two of the defect's structures in HSE06, on the same lattice. The perfect cell's atoms moved by up to 0.07 Å, which gained 0.17 eV, and the defect's structures were given the same moves beforehand. The valence-band top is the perfect cell's highest level, moved by r²SCAN's step from its k-point to the true top, and the gap of 2.9 eV is HSE06's by our DFT code. These values leave out spin–orbit coupling, which narrows the ground state's gap by 0.08 eV.", "With r²SCAN, VASP also relaxed the states that are stable or nearly so in a larger supercell, of 128 atoms whose images lie 13.0 Å apart, and corrected them likewise. That changed their energies by 0.00 eV at +1. HSE06 wasn't run in that cell, and its energies at those charges are given the same changes.", "As the Fermi level rises through the gap, the defect's charge goes from +1 to 0. (+1/0) is shallow: no deeper state of its electron was found, and a hydrogen-like model with a calculated band mass of 0.44 free-electron masses binds it by under 0.01 eV. No negative state was found to be stable in the gap.", "Counting from the valence-band top, the study from r²SCAN's energies, in the same gap, has (+1/0) shallow, under 0.01 eV from the conduction-band bottom by a hydrogen-like model.", "At a charge of +1, it has 3 O at 2.12 to 2.39 Å.", "In HSE06 some of the charge is in a band at a charge of 0, so that state is left out.", "The defect's own relaxation in HSE06 gained 0.02 eV at +1.", "These further numbers aren't settled. A state at a charge of 0 isn't counted, since some of the charge is in a band. If it is counted, then by HSE06's own states, at +1 and 0, (+1/0) lies 0.03 eV below the conduction-band bottom. The energy of so spread an electron depends on the cell. At its one k-point, the perfect crystal's lowest empty level lies 0.35 eV above the conduction-band bottom, and the electron gains up to 0.15 eV by exchange with itself."]}, "run_times": {"this_property": ["Our DFT code, HSE06 single point with band energies (32 atoms, 3×3×3 k-mesh, bands at 6 k-points): 4.5 min on 16 vCPUs (AMD EPYC).", "Our DFT code, r²SCAN single point with band energies (32 atoms, 54 k-points, bands at 4 k-points): 7 s on 16 vCPUs (AMD EPYC).", "Our DFT code, r²SCAN DFPT Γ-point phonons, permittivity and Born charges with their ground state (32 atoms, 36 k-points, 36-point k-mesh for the density and further k-points of its own for the field's response): 10 s on one H100 GPU.", "Our DFT code, r²SCAN DFPT Γ-point phonons with their ground state (32 atoms, 128 k-points): 2.9 min on 16 vCPUs (AMD EPYC).", "pydefect, finite-size charge corrections, 26 runs: 3 s each on 4 vCPUs (AMD EPYC), summing to 78 s.", "Its runs, timed or not, include those on the perfect crystal, and the semilocal search for the defect's structures."]}}